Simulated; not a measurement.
{"formula": "Ba5Ca3", "space_group": "P4/mmm", "property": "magnetic ground state among collinear orders", "method": {"name": "r²SCAN", "program": "dft", "known_error": "On metals with no moment on V to Ni or in an f shell in our tests, it told rightly whether a magnet has a net moment or is an antiferromagnet in 4 of 7, gave moments to 7 of 18 that have no magnetic order, and made weak magnets' moments several times too large. Its competing phases and elements may have used any of our builds. Put on one zero, their energies agreed within 0.13 meV per atom in nine of ten, but about one magnetic run in fifty ended in another state."}, "notes": ["The moments are spins alone, and a site's is that within a sphere whose radius is about 0.4 of its atom's shortest bond.", "A label such as Ba2 counts that element's sites, in the structure's order.", "The polarisation is averaged over about 0.1 eV."], "caution": "Some of these results are doubtful; see the notes after them.", "structure": {"cell": {"a": 4.813, "c": 20.034}, "sites": [["Ba", "1a", 0, 0, 0], ["Ba", "2g", 0, 0, 0.2367], ["Ba", "2h", 0.5, 0.5, 0.3815], ["Ca", "1b", 0, 0, 0.5], ["Ca", "2h", 0.5, 0.5, 0.1186]], "relaxed_in": "r²SCAN", "starting_structure": "a calculated one from the Alexandria database"}, "values": {"magnetic_order": "ferromagnetic", "kind_of_order_is_decided_in_this_method": false, "net_moment_μB_per_formula_unit": 0.34, "magnetisation_T": 0.008, "site_moments_μB": {"Ba2": 0.04, "Ca1": 0.04, "Ca2": 0.03}, "spin_polarisation_at_fermi_level_percent": 4, "list_of_orders": [{"order": "parallel spins", "energy_meV_per_magnetic_atom": 0}, {"order": "no moments", "energy_meV_per_magnetic_atom": 48}]}, "ground_state": {"method": "r²SCAN", "program": "dft", "energy_above_hull_meV_per_atom": 13}, "notes_on_the_results": {"notes": ["By their coarse meshes of k-points, the list's energies can be several meV off.", "The magnetic order is undecided, since no order with opposed spins was tried. The values are for parallel spins. DFT often gives a metal weak moments that the real one lacks, so this one's may not be real.", "This is the lowest state found from two collinear starts. The list's distances and energies, per magnetic atom, are from rougher runs with fewer k-points, on the structure relaxed from parallel spins. With the two compared states relaxed and with the full k-points, the best other state lies 47 meV per magnetic atom higher. The atoms that count as magnetic here are 2/5 of the Ba and all of the Ca."]}}